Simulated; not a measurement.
{"material": "amorphous SiO₂/largely crystalline HfO₂ with an oxide layer of 75% P and 25% Ba", "family": "dipole layers between amorphous silica and largely crystalline hafnia", "design": {"dopant": "P", "codopant": "Ba", "share": 25}, "added_cations_1e14_per_cm2": {"Ba": 1.81, "P": 5.44}, "method": "Learned potentials made this structure. NEP89 quenched the two films, and PET-MAD relaxed them, and then, with every mass set to 25 u, melted the middle of the stack at 5000 K, held it at 3200 K for 4.5 ps, cooled it to 1400 K in 9 ps and then to 100 K, and relaxed it. r²SCAN at 500 eV (PAW, Γ point, dipole correction) then relaxed it for up to 12 steps, towards 0.12 eV/Å. Atoms tagged 0 stayed where the potentials put them, and those tagged 2 moved as one body. The undoped stacks' and crystalline oxides' values were calculated beforehand in the DFT code, with the same PAW files. A threshold shift is the vacuum step of a blank, which is the same stack with a layer of HfO₂, less this stack's. In trials with P alone, no chain of bonds joined the silica to the hafnia in 3 of 16 cells. The shift of such a cell is that of two separate faces with the oxide between them, and not of a bonded gate stack.", "check_against_measurements": "This method missed its check: for six elements, differences between mean shifts were 0.32 V off, where 0.25 was allowed and predicting no change gives 0.44. That supports a large change's direction, and not its size. The other quantities are unchecked. No measured shift was compared for Ba. No measured shift was compared for P.", "limits": "There is no silicon channel, gate metal or fixed charge, and the layer was put at the interface by hand. The potentials have no explicit long-range electrostatics. PET-MAD's energies favour large dipoles more than r²SCAN's do, so it probably exaggerates differences between layers. The slab's free faces can set its gap. The melt's height is fixed by an assumed volume for each oxide, which the added thickness mostly repeats.", "note": "This is one small glass. Its step scatters from glass to glass by 0.6 to 1.2 V, depending on the layer, so only the mean of many is a prediction. A state's shares are as the DFT code divides it among the atoms, and another division would give other shares.", "zero_of_the_shifts": "The blank only adds HfO₂ to HfO₂, which should shift nothing, yet its vacuum step lies 0.26 ± 0.05 V from that of the stack with no layer, for an unknown cause. So the zero of these shifts is unsure by about that much, and those from the blank were mostly more negative than the measured ones.", "threshold_shift_of_all_cells_V": {"mean": -0.817, "standard_error": 0.097, "cells": 127, "mean_from_the_stack_with_no_layer": -0.553}, "r2SCAN": {"vacuum_step_hafnia_less_silica_eV": -1.284, "slab_gap_eV": 3.997, "highest_filled_state_shares": {"O": 0.95, "Si": 0.01, "Hf": 0.0, "P": 0.03, "Ba": 0.0}, "lowest_empty_state_shares": {"O": 0.4, "Si": 0.0, "Hf": 0.6, "P": 0.0, "Ba": 0.0}, "threshold_shift_V": 0.007, "largest_force_left_eV_per_angstrom": 0.197, "dopants": {"Ba": {"effective_coordination_number": 5.15, "oxygen_bond_angstrom": 2.644, "share_of_its_oxygens_on_Si": 0.27, "share_of_its_oxygens_on_Hf": 0.09}, "P": {"effective_coordination_number": 3.82, "oxygen_bond_angstrom": 1.535, "share_of_its_oxygens_on_Si": 0.14, "share_of_its_oxygens_on_Hf": 0.38}}, "Si_O_Si_bridges": 46, "oxygens_on_one_Si": 4, "O_O_bonds": 0}, "structure_from_the_learned_potentials": {"cell_angstrom": [10.5, 10.5, 30.0], "elements": "O O O O O O Si O Si Si Si O O O O O Si Si Si O O O O O O Si Si Si O O O Si O O O O Si O O O O Si O O O O Si Si O O Si Si O O Si O O O O O Si Si Si Si O O O Si O O O Si O O Hf O O Hf Hf Hf O O O Hf O O O O Hf O O O Hf O O Hf O O O O Hf O Hf O O Hf O O O O O O Hf Hf Hf O Hf Hf O O O Hf Hf O Hf O O O Hf O Hf O O O O O O O O Hf Hf O O Hf P O O P O P P O O O O O Ba O O O O P Ba O O O O O P", "tags": "0100011001001011101011011001110111101000011011110111000011000001101010102222111211211221221221212221112212222111221111111222111212112121212222111111111111111111111111111", "positions_angstrom": [[2.609, 7.785, 8.254], [6.35, 5.118, 12.087], [5.663, 5.964, 8.471], [4.306, 8.141, 6.306], [8.296, 1.01, 6.142], [7.687, 8.504, 12.0], [9.372, 2.373, 11.186], [8.242, 5.737, 7.466], [5.286, 4.387, 8.405], [0.392, 6.242, 10.958], [10.488, 8.053, 6.42], [6.395, 3.799, 7.395], [0.186, 1.374, 17.471], [2.153, 3.563, 5.686], [5.594, 3.832, 9.887], [1.046, 9.791, 9.533], [5.161, 6.196, 12.461], [8.825, 5.439, 5.98], [1.294, 8.239, 9.073], [3.838, 4.085, 7.743], [4.437, 1.327, 10.011], [5.335, 7.627, 11.737], [0.274, 1.742, 5.976], [7.974, 3.202, 11.075], [5.637, 9.784, 13.177], [6.728, 1.001, 6.473], [0.624, 3.317, 6.22], [4.172, 1.88, 11.557], [7.713, 6.893, 9.782], [10.334, 5.432, 9.675], [6.477, 1.127, 8.101], [5.525, 0.336, 9.272], [1.247, 5.242, 11.974], [6.188, 10.02, 10.536], [5.578, 2.548, 12.063], [6.797, 8.0, 7.49], [0.69, 4.106, 9.309], [1.538, 8.068, 5.902], [9.853, 0.628, 8.17], [2.889, 5.972, 6.231], [6.051, 10.086, 6.049], [4.092, 10.093, 13.624], [0.075, 3.002, 10.309], [4.785, 4.361, 5.326], [3.005, 3.052, 11.73], [3.815, 5.564, 11.797], [2.659, 4.576, 11.317], [9.992, 10.348, 9.579], [9.567, 6.902, 5.682], [2.222, 4.477, 9.755], [6.171, 9.041, 11.867], [8.523, 7.858, 10.8], [9.976, 4.324, 5.65], [4.895, 9.647, 8.37], [7.15, 6.618, 8.283], [6.222, 2.207, 5.489], [9.127, 9.017, 9.862], [1.393, 7.396, 10.454], [7.487, 4.775, 5.217], [0.604, 3.731, 7.774], [3.409, 4.463, 6.209], [5.507, 8.925, 7.052], [6.265, 3.812, 5.775], [6.425, 3.696, 11.29], [3.638, 0.732, 12.524], [0.049, 7.833, 8.072], [0.446, 0.032, 13.076], [2.859, 7.511, 6.67], [9.648, 6.995, 11.641], [9.984, 9.557, 6.071], [9.359, 0.85, 10.678], [9.77, 0.587, 6.563], [8.906, 3.7, 22.769], [1.913, 8.951, 22.776], [7.156, 10.365, 23.255], [3.656, 1.305, 24.783], [0.2, 5.029, 21.103], [3.844, 0.748, 19.463], [1.943, 3.854, 20.669], [5.408, 2.452, 24.357], [5.094, 4.617, 18.752], [7.112, 4.449, 21.049], [3.661, 8.996, 24.734], [10.434, 0.906, 19.478], [7.219, 7.596, 20.74], [1.909, 6.229, 22.967], [7.159, 6.556, 24.779], [0.075, 7.655, 20.678], [7.157, 5.114, 23.253], [1.908, 3.701, 22.772], [5.436, 4.585, 15.839], [5.411, 3.698, 22.77], [3.657, 10.364, 23.258], [6.943, 6.365, 17.884], [8.907, 8.949, 22.773], [6.729, 4.339, 17.37], [0.159, 6.555, 24.781], [5.406, 0.977, 22.969], [7.158, 1.306, 24.779], [2.851, 2.495, 15.588], [0.155, 6.199, 19.176], [1.946, 4.971, 18.981], [8.907, 2.452, 24.354], [3.659, 3.747, 24.728], [4.428, 7.359, 19.896], [1.91, 7.7, 24.359], [1.908, 0.979, 22.968], [0.157, 1.307, 24.781], [3.66, 6.554, 24.779], [3.321, 2.473, 20.322], [9.843, 2.305, 12.772], [3.677, 4.925, 21.154], [0.158, 10.366, 23.257], [3.658, 5.114, 23.253], [8.803, 8.738, 20.612], [1.966, 7.511, 19.011], [5.278, 3.718, 20.585], [3.6, 6.209, 18.609], [8.909, 10.148, 19.107], [1.855, 10.472, 19.284], [6.977, 2.406, 17.726], [5.409, 7.701, 24.355], [1.908, 2.452, 24.357], [0.157, 8.997, 24.732], [5.618, 8.723, 20.68], [3.644, 9.907, 21.084], [0.414, 2.556, 20.469], [8.908, 0.976, 22.966], [1.774, 8.874, 20.549], [5.406, 8.949, 22.77], [7.127, 0.8, 18.986], [7.205, 10.174, 21.095], [5.409, 6.226, 22.964], [5.676, 1.853, 20.018], [7.155, 8.998, 24.729], [8.472, 4.722, 16.294], [7.158, 3.749, 24.731], [5.433, 10.035, 19.122], [0.155, 3.748, 24.728], [0.158, 5.116, 23.254], [8.908, 7.701, 24.358], [8.909, 6.228, 22.967], [0.137, 10.145, 21.125], [9.002, 3.741, 20.615], [3.218, 1.137, 16.036], [10.353, 1.478, 15.041], [10.172, 9.692, 16.144], [9.424, 5.91, 16.063], [4.134, 6.54, 16.618], [7.841, 7.584, 17.661], [9.803, 0.861, 13.565], [8.434, 0.372, 13.676], [3.751, 1.073, 17.458], [9.977, 5.917, 14.664], [9.165, 4.818, 19.028], [8.578, 7.253, 16.254], [0.841, 8.242, 14.174], [1.885, 0.211, 15.996], [9.025, 7.549, 18.698], [8.57, 1.96, 19.884], [0.091, 5.976, 17.061], [4.404, 5.65, 15.359], [1.057, 3.829, 14.442], [3.103, 5.169, 14.809], [5.128, 6.371, 14.119], [3.144, 8.86, 13.726], [4.197, 0.39, 15.104], [7.168, 8.896, 17.612], [0.325, 0.508, 16.231]]}, "structure_after_r2SCAN": {"cell_angstrom": [10.5, 10.5, 30.0], "elements": "O O O O O O Si O Si Si Si O O O O O Si Si Si O O O O O O Si Si Si O O O Si O O O O Si O O O O Si O O O O Si Si O O Si Si O O Si O O O O O Si Si Si Si O O O Si O O O Si O O Hf O O Hf Hf Hf O O O Hf O O O O Hf O O O Hf O O Hf O O O O Hf O Hf O O Hf O O O O O O Hf Hf Hf O Hf Hf O O O Hf Hf O Hf O O O Hf O Hf O O O O O O O O Hf Hf O O Hf P O O P O P P O O O O O Ba O O O O P Ba O O O O O P", "tags": "0100011001001011101011011001110111101000011011110111000011000001101010102222111211211221221221212221112212222111221111111222111212112121212222111111111111111111111111111", "positions_angstrom": [[2.609, 7.785, 8.254], [6.288, 5.108, 12.081], [5.663, 5.964, 8.471], [4.306, 8.141, 6.306], [8.296, 1.01, 6.142], [7.69, 8.506, 11.976], [9.306, 2.349, 11.096], [8.242, 5.737, 7.466], [5.286, 4.387, 8.405], [0.375, 6.219, 10.939], [10.488, 8.053, 6.42], [6.395, 3.799, 7.395], [0.137, 1.369, 17.16], [2.153, 3.563, 5.686], [5.574, 3.82, 9.877], [1.007, 9.769, 9.567], [5.094, 6.208, 12.352], [8.825, 5.439, 5.98], [1.293, 8.229, 9.079], [3.838, 4.085, 7.743], [4.43, 1.338, 9.954], [5.347, 7.613, 11.605], [0.274, 1.742, 5.976], [7.942, 3.228, 11.048], [5.6, 9.708, 13.115], [6.728, 1.001, 6.473], [0.624, 3.317, 6.22], [4.153, 1.873, 11.502], [7.701, 6.868, 9.784], [10.295, 5.409, 9.667], [6.477, 1.127, 8.101], [5.526, 0.343, 9.255], [1.203, 5.2, 11.956], [6.203, 10.038, 10.508], [5.556, 2.518, 12.038], [6.797, 8.0, 7.49], [0.659, 4.09, 9.304], [1.538, 8.068, 5.902], [9.853, 0.628, 8.17], [2.889, 5.972, 6.231], [6.051, 10.086, 6.049], [4.045, 10.009, 13.461], [0.031, 2.955, 10.248], [4.785, 4.361, 5.326], [2.999, 3.037, 11.685], [3.772, 5.586, 11.65], [2.618, 4.552, 11.298], [9.947, 10.321, 9.561], [9.567, 6.902, 5.682], [2.183, 4.454, 9.738], [6.176, 9.022, 11.799], [8.517, 7.85, 10.777], [9.976, 4.324, 5.65], [4.895, 9.647, 8.37], [7.15, 6.618, 8.283], [6.222, 2.207, 5.489], [9.073, 8.994, 9.797], [1.4, 7.346, 10.43], [7.487, 4.775, 5.217], [0.604, 3.731, 7.774], [3.409, 4.463, 6.209], [5.507, 8.925, 7.052], [6.265, 3.812, 5.775], [6.388, 3.689, 11.286], [3.609, 0.668, 12.39], [0.049, 7.833, 8.072], [-0.126, -0.325, 12.942], [2.859, 7.511, 6.67], [9.655, 7.014, 11.6], [9.984, 9.557, 6.071], [9.215, 0.836, 10.583], [9.77, 0.587, 6.563], [8.609, 3.641, 22.256], [1.616, 8.892, 22.262], [6.86, 10.305, 22.741], [3.36, 1.246, 24.27], [-0.13, 4.966, 20.554], [3.553, 0.725, 19.027], [1.612, 3.769, 20.169], [5.111, 2.393, 23.844], [4.876, 4.627, 18.368], [6.823, 4.371, 20.563], [3.365, 8.937, 24.221], [10.167, 0.786, 19.088], [6.845, 7.554, 20.154], [1.613, 6.17, 22.453], [6.862, 6.496, 24.265], [-0.212, 7.579, 20.134], [6.861, 5.055, 22.74], [1.612, 3.642, 22.258], [5.093, 4.503, 15.557], [5.115, 3.639, 22.257], [3.361, 10.305, 22.744], [6.59, 6.436, 17.342], [8.611, 8.89, 22.259], [6.505, 4.327, 16.994], [-0.137, 6.496, 24.267], [5.11, 0.918, 22.455], [6.862, 1.247, 24.266], [2.711, 2.386, 14.931], [-0.201, 6.129, 18.621], [1.608, 4.828, 18.445], [8.611, 2.393, 23.841], [3.363, 3.688, 24.215], [3.66, 7.552, 19.688], [1.614, 7.641, 23.845], [1.612, 0.92, 22.454], [-0.139, 1.248, 24.268], [3.364, 6.494, 24.266], [3.061, 2.44, 19.926], [9.846, 2.187, 12.64], [3.351, 4.945, 20.556], [-0.138, 10.307, 22.744], [3.362, 5.055, 22.739], [8.507, 8.647, 20.104], [1.559, 7.345, 18.397], [4.984, 3.623, 20.115], [3.243, 6.087, 18.382], [8.641, 10.069, 18.644], [1.628, 10.302, 18.811], [6.731, 2.386, 17.302], [5.112, 7.642, 23.841], [1.612, 2.393, 23.843], [-0.139, 8.938, 24.219], [5.273, 8.707, 20.19], [3.386, 9.97, 20.652], [0.114, 2.472, 20.021], [8.612, 0.917, 22.453], [1.61, 8.68, 19.999], [5.11, 8.89, 22.256], [6.846, 0.719, 18.473], [6.882, 10.105, 20.582], [5.112, 6.167, 22.451], [5.402, 1.777, 19.53], [6.859, 8.938, 24.216], [8.084, 4.75, 15.723], [6.862, 3.689, 24.217], [5.097, 9.972, 18.602], [-0.141, 3.689, 24.214], [-0.138, 5.057, 22.74], [8.612, 7.642, 23.844], [8.613, 6.169, 22.453], [-0.123, 10.03, 20.65], [8.69, 3.655, 20.097], [3.066, 1.143, 15.64], [10.182, 1.32, 14.822], [10.128, 9.57, 16.039], [9.035, 5.927, 15.489], [3.801, 6.456, 16.411], [7.526, 7.619, 17.128], [9.481, 0.775, 13.411], [8.031, 0.674, 13.555], [3.453, 1.335, 17.095], [9.602, 5.928, 14.107], [8.752, 4.721, 18.474], [8.252, 7.294, 15.716], [0.853, 8.079, 14.115], [1.779, 0.152, 15.652], [8.703, 7.501, 18.171], [8.298, 1.849, 19.417], [-0.282, 5.916, 16.491], [4.115, 5.625, 15.124], [0.711, 3.824, 14.454], [2.817, 5.217, 14.502], [4.924, 6.413, 13.993], [3.072, 8.796, 13.502], [4.136, 0.28, 14.954], [6.925, 8.968, 17.084], [0.239, 0.406, 15.985]]}, "run_times": ["melt and quench of 2 cells with the learned potential PET-MAD, 64 runs (169 atoms): 2,009 to 7,471 s each on 4 vCPUs (AMD EPYC, Intel Xeon).", "r²SCAN relaxation, 128 runs (169 atoms): 152 to 1,384 s each on 16 vCPUs (AMD EPYC, Intel Xeon).", "HSE06 single point, 4 runs (169 atoms): 619 to 763 s each on 16 vCPUs (AMD EPYC)."]}